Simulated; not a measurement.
{"formula": "CsCuThSe3", "space_group": "Cmcm", "property": "band gap", "method": {"name": "HSE06, without phonons or spin–orbit coupling, but for the values that name the coupling", "program": "dft", "known_error": "In our tests on 80 compounds of Cu or Ag, HSE06 missed the measured gap by 0.35 eV on average, and was usually too narrow."}, "notes": ["The change that spin–orbit coupling makes to the gap is from HSE06 made self-consistent with it.", "Coordinates of k are in the reciprocal axes of the conventional cell."], "structure": {"cell": {"a": 4.214, "b": 15.696, "c": 10.936}, "sites": [["Cs", "4c", 0, 0.2584, 0.25], ["Cu", "4c", 0, 0.5337, 0.25], ["Th", "4a", 0, 0, 0], ["Se", "4c", 0, 0.9427, 0.25], ["Se", "8f", 0, 0.3799, 0.5636]], "relaxed_in": "r²SCAN+rVV10", "starting_structure": "a calculated one from the Open Quantum Materials Database"}, "values": {"band_gap_eV": 2.54, "gap_type": "indirect", "valence_top_at": "Γ", "conduction_bottom_at": "zone-boundary point k = (0, 1, 0)", "least_direct_gap_eV": 2.6, "least_direct_gap_at": "zone-boundary point k = (0, 1, 0)", "band_gap_with_spin_orbit_eV": 2.49, "least_direct_gap_with_spin_orbit_eV": 2.57}, "ground_state": {"method": "r²SCAN+rVV10", "program": "dft", "energy_above_hull_meV_per_atom": 0, "band_gap_eV": 1.92, "band_gap_with_spin_orbit_eV": 1.9, "magnetic_order": "none"}, "run_times": {"this_property": ["HSE06 single point, 2 runs (12 atoms): 22 s (12 k-points) and 42 s (48 k-points) on 16 vCPUs (Intel Xeon).", "HSE06+SOC single point (12 atoms, 12 k-points): 2.8 min on 16 vCPUs (Intel Xeon).", "Together these used 61 vCPU-minutes."]}}